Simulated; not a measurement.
{"formula": "Sr2MnTiO5", "space_group": "Ima2", "property": "electric field gradients and quadrupole couplings", "method": {"name": "r²SCAN+U (U = 1.7 eV on Mn and 1.4 eV on Ti)", "program": "dft", "known_error": "In our tests on 74 crystals, none a known magnet or with a U, 83 quadrupole couplings lay typically 10% from the measured ones, but small ones can be far off, and in four salts with nearly degenerate d orbitals Fe's Mössbauer splittings were mostly 1.6 to 3 times too large."}, "notes": ["The gradients are for atoms at rest. Vzz is the tensor's principal value of largest size. A coupling is the size of eQVzz/h, for the isotope's tabulated quadrupole moment Q (Stone, IAEA, INDC(NDS)-0833, 2021). A site's number counts its element's sites in the structure's order.", "The gradients are those of the magnetic state, whose order, uneven filling of the orbitals or slight distortion can give a site a gradient or an asymmetry that the structure's symmetry forbids. Where it makes a site's atoms differ, the largest is given. An NQR line leaves out the hyperfine field of that order, which would split it.", "The remaining notes are on the crystal's structure and ground state.", "In our tests on oxides of divalent Mn or Ni, the gap in r²SCAN with a U was mostly too narrow, by up to 1.8 eV.", "r²SCAN+U can choose the wrong magnetic order, or give one to a crystal that really has none."], "structure": {"cell": {"a": 15.899, "b": 5.599, "c": 5.548}, "sites": [["Sr", "8c", 0.113, 0.0101, 0], ["Mn", "4b", 0.25, 0.5572, 0.028], ["Ti", "4a", 0, 0, 0.4986], ["O", "4b", 0.25, 0.6088, 0.3879], ["O", "8c", 0.0069, 0.7464, 0.2439], ["O", "8c", 0.1241, 0.0329, 0.4828]], "relaxed_in": "r²SCAN+U (U = 1.7 eV on Mn and 1.4 eV on Ti)", "starting_structure": "a calculated one from the Materials Project"}, "values": {"sites": {"Sr": {"Vzz_1e21_V_per_m2": -6.53, "asymmetry": 0.42, "isotope": "87Sr", "quadrupole_coupling_size_MHz": 48.2, "highest_NQR_line_MHz": 7.91}, "Mn": {"Vzz_1e21_V_per_m2": 4.85, "asymmetry": 0.18, "Vzz_axis": "at 54° to its shortest bond (to O)", "isotope": "55Mn", "quadrupole_coupling_size_MHz": 38.7, "highest_NQR_line_MHz": 11.5}, "Ti": {"Vzz_1e21_V_per_m2": -0.93, "asymmetry": 0.46, "isotope": "49Ti", "quadrupole_coupling_size_MHz": 5.56, "highest_NQR_line_MHz": 1.17}, "O1": {"Vzz_1e21_V_per_m2": -4.4, "asymmetry": 0.49, "isotope": "17O", "quadrupole_coupling_size_MHz": 2.73, "highest_NQR_line_MHz": 0.784}, "O2": {"Vzz_1e21_V_per_m2": 2.46, "asymmetry": 0.55, "isotope": "17O", "quadrupole_coupling_size_MHz": 1.52, "highest_NQR_line_MHz": 0.433}, "O3": {"Vzz_1e21_V_per_m2": 3.38, "asymmetry": 0.15, "isotope": "17O", "quadrupole_coupling_size_MHz": 2.09, "highest_NQR_line_MHz": 0.625}}}, "ground_state": {"method": "r²SCAN+U", "program": "dft", "energy_above_hull_meV_per_atom": 42, "magnetic_order": "antiferromagnetic"}, "notes_on_the_results": {"notes": ["By Löwdin's projections, Mn's d orbitals hold 5.25 electrons, and dxy + dx²−y² − (dxz + dyz)/2 − dz² is +0.02, with z along the axis of Vzz. These counts move charge from anions to cations, so they compare only between sites with like neighbours, and to about 0.03 electron. A positive imbalance makes Vzz more positive, but uneven p orbitals, which aren't counted, often outweigh it."]}, "run_times": {"this_property": ["r²SCAN+U single point with electric field gradients (36 atoms, 100 k-points, spin-polarised): 56 s on 16 vCPUs (AMD EPYC).", "r²SCAN+U single point (36 atoms, 100 k-points, spin-polarised): 89 s on 16 vCPUs (AMD EPYC).", "Together these used 39 vCPU-minutes."]}}